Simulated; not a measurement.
{"formula": "FeCo3", "space_group": "P2/m", "property": "electric field gradients and quadrupole couplings", "method": {"name": "r²SCAN", "program": "dft", "known_error": "In our tests on 74 crystals, none a known magnet or with a U, 83 quadrupole couplings lay typically 10% from the measured ones, but small ones can be far off, and in four salts with nearly degenerate d orbitals Fe's Mössbauer splittings were mostly 1.6 to 3 times too large."}, "notes": ["The gradients are for atoms at rest. Vzz is the tensor's principal value of largest size. A coupling is the size of eQVzz/h, for the isotope's tabulated quadrupole moment Q (Stone, IAEA, INDC(NDS)-0833, 2021). A site's number counts its element's sites in the structure's order.", "The gradients are those of the magnetic state, whose order, uneven filling of the orbitals or slight distortion can give a site a gradient or an asymmetry that the structure's symmetry forbids. Where it makes a site's atoms differ, the largest is given. An NQR line leaves out the hyperfine field of that order, which would split it.", "The remaining notes are on the crystal's structure and ground state.", "r²SCAN puts the magnetic metals Cr, Fe and Co too low in energy beside many of their compounds, so one that has been made can seem unstable, most of all where that element is among its competing phases.", "r²SCAN can give a metal moments that are too large, or that the real one lacks, and can choose the wrong order."], "caution": "Some of these results are doubtful; see the notes after them.", "values": {"sites": {"Fe": {"Vzz_1e21_V_per_m2": -1.24, "asymmetry": 0.42}, "Co1": {"Vzz_1e21_V_per_m2": 0.83, "asymmetry": 0.09, "Vzz_axis": "at 58° to its shortest bond (to Co)", "isotope": "59Co", "quadrupole_coupling_size_MHz": 8.47, "highest_NQR_line_MHz": 1.81}, "Co2": {"Vzz_1e21_V_per_m2": -1.77, "asymmetry": 0.69, "Vzz_axis": "along b", "isotope": "59Co", "quadrupole_coupling_size_MHz": 18.0, "highest_NQR_line_MHz": 3.65}, "Co3": {"Vzz_1e21_V_per_m2": 1.11, "asymmetry": 0.79, "Vzz_axis": "along b", "isotope": "59Co", "quadrupole_coupling_size_MHz": 11.3, "highest_NQR_line_MHz": 2.25}, "Co4": {"Vzz_1e21_V_per_m2": -1.26, "asymmetry": 0.73, "Vzz_axis": "along b", "isotope": "59Co", "quadrupole_coupling_size_MHz": 12.8, "highest_NQR_line_MHz": 2.58}}}, "structure": {"cell": {"a": 4.675, "b": 3.981, "c": 4.883, "beta": 100.05}, "sites": [["Fe", "2m", 0.2486, 0, 0.3722], ["Co", "1b", 0, 0.5, 0], ["Co", "1f", 0, 0.5, 0.5], ["Co", "2m", 0.2477, 0, 0.8733], ["Co", "2n", 0.4989, 0.5, 0.248]], "relaxed_in": "r²SCAN", "starting_structure": "a calculated one from the Alexandria database"}, "ground_state": {"method": "r²SCAN", "program": "dft", "energy_above_hull_meV_per_atom": 23, "magnetic_order": "ferromagnetic"}, "notes_on_the_results": {"notes": ["By Löwdin's projections, Co2's d orbitals hold 7.75 electrons, and dxy + dx²−y² − (dxz + dyz)/2 − dz² is −0.06, with z along the axis of Vzz; Co3's d orbitals hold 7.74 electrons, and dxy + dx²−y² − (dxz + dyz)/2 − dz² is +0.04, with z along the axis of Vzz; Co4's d orbitals hold 7.72 electrons, and dxy + dx²−y² − (dxz + dyz)/2 − dz² is −0.04, with z along the axis of Vzz. These counts move charge from anions to cations, so they compare only between sites with like neighbours, and to about 0.03 electron. A positive imbalance makes Vzz more positive, but uneven p orbitals, which aren't counted, often outweigh it.", "At Fe, a coarser mesh of k-points may change the gradient by up to a quarter, or by 0.04 × 10²¹ V/m² where it is small."]}, "run_times": {"this_property": ["r²SCAN single point with electric field gradients, 2 runs (8 atoms, spin-polarised): 2.3 min (2,016 k-points) and 4.4 min (4,356 k-points) on 16 vCPUs (Intel Xeon).", "r²SCAN single point (8 atoms, 960 k-points, spin-polarised): 85 s on 16 vCPUs (Intel Xeon).", "Together these used 2.2 vCPU-hours."]}}